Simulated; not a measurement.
{"formula": "LaIrSbO6", "space_group": "P312", "property": "effective masses", "method": {"name": "r²SCAN without spin–orbit coupling or phonons, as the bare bands' conductivity masses, averaged over each edge's carriers at 300 K", "program": "The DFT code and BoltzTraP2 26.3.1"}, "notes": ["A carrier's mass is the harmonic mean over directions.", "The distance to the next band is the least at one k-point, among the states within 0.1 eV of the edge.", "The masses are averaged over magnetic domains.", "A density-of-states mass is that of one band with both spins which would hold as many carriers.", "Spin–orbit coupling on its heavy atoms can change the masses markedly.", "The moments are held in their order, which a real crystal may have lost at 300 K. Another order, even of nearly the same energy, can halve or double a heavy mass.", "The remaining notes are on the crystal's structure and ground state.", "The magnetic orders were compared without spin–orbit coupling, which is strong on Ir, and can change which is lowest.", "r²SCAN can choose the wrong magnetic order, or give one to a crystal that really has none."], "caution": "Some of these results are doubtful; see the notes after them.", "values": {"electron_mass_mₑ": 6.9, "electron_masses_by_direction_mₑ": {"in the ab plane": 6.3, "along c": 8.7}, "electron_density_of_states_mass_mₑ": 6.7, "effective_density_of_conduction_states_at_300_K_per_cm3": 4.3e+20, "conduction_bottom_at": "Γ", "distance_to_the_next_conduction_band_of_its_spin_eV": 2.44, "distance_to_the_conduction_bottom_of_the_other_spin_eV": 2.34, "hole_mass_mₑ": 3.2, "hole_masses_by_direction_mₑ": {"in the ab plane": 2.9, "along c": 4.2}, "hole_density_of_states_mass_mₑ": 2.9, "effective_density_of_valence_states_at_300_K_per_cm3": 1.3e+20, "valence_top_at": "M", "distance_to_the_next_valence_band_of_its_spin_eV": 0.26, "distance_to_the_valence_top_of_the_other_spin_eV": 0.23}, "structure": {"cell": {"a": 5.294, "c": 5.181}, "sites": [["La", "1a", 0, 0, 0], ["Ir", "1d", "1/3", "2/3", 0.5], ["Sb", "1f", "2/3", "1/3", 0.5], ["O", "6l", -0.0009, 0.3649, 0.2903]], "relaxed_in": "r²SCAN", "starting_structure": "a calculated one, made by putting other elements into a structure from the Materials Project or the Crystallography Open Database and relaxing it with the learned potential PET-OMat"}, "ground_state": {"method": "r²SCAN", "program": "dft", "energy_above_hull_meV_per_atom": 61, "magnetic_order": "ferromagnetic", "kind_of_order_is_decided_in_this_method": false}, "notes_on_the_results": {"notes": ["The gap of these bands, 0.29 eV, is well under HSE06's, 1.59, but HSE06 can overstate the gaps of such compounds, so either may be the nearer.", "The real crystal may be a metal, without these band edges.", "The remaining notes are on the crystal's structure and ground state.", "The magnetic order is undecided, since the lowest states are too close to rank with confidence.", "A distortion to a lower symmetry strains the crystal by up to 1.3% and shifts atoms by up to 0.04 Å, which is averaged out in the structure that is given.", "Without a U, the gap in r²SCAN of a compound with moments on an open d shell can be several times too narrow."], "on_the_method": {"known_error": "We have no test on magnets or on bands as narrow as its electrons' and holes', whose masses depend strongly on the functional, and whose real carriers often hop as small polarons."}}, "run_times": {"this_property": ["r²SCAN single point with band energies, 5 runs (9 atoms, 300 k-points, spin-polarised): from 15 s (bands at 84 k-points) to 32 s (bands at 300 k-points) on 16 vCPUs (AMD EPYC), summing to 2.1 min.", "BoltzTraP2, band interpolation and Boltzmann transport (9 atoms, 5 bands, 460 irreducible k-points): 9 s on 4 vCPUs (AMD EPYC).", "Together these used 34 vCPU-minutes."]}}